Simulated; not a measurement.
{"formula": "KGdSiS4", "space_group": "P2_1", "property": "band gap and magnetic moments under pressure", "method": {"name": "r²SCAN+rVV10, from cells of slightly less and more volume with the shape and atoms relaxed, at 0 K", "program": "dft", "known_error": "In our tests of r²SCAN on nine mostly stiff crystals without moments, the gap's dE/d ln V was on average 1.0 eV from the measured one and its dE/dP 7 meV per GPa, though a soft crystal's error per GPa can be many times that, and those tests say nothing of a magnet's slopes."}, "notes": ["The remaining notes are on the crystal's structure and ground state.", "The gap in r²SCAN+rVV10 is typically 20 to 30% too narrow, by our tests.", "r²SCAN+rVV10 can choose the wrong magnetic order, or give one to a crystal that really has none."], "caution": "Some of these results are doubtful; see the notes after them.", "structure": {"cell": {"a": 6.402, "b": 6.585, "c": 8.503, "beta": 107.82}, "sites": [["K", "2a", 0.2299, 0, 0.4348], ["Gd", "2a", 0.2703, 0.9824, 0.949], ["Si", "2a", 0.2821, 0.5166, 0.1803], ["S", "2a", 0.0864, 0.5159, 0.3377], ["S", "2a", 0.0847, 0.5641, 0.932], ["S", "2a", 0.48, 0.2513, 0.2099], ["S", "2a", 0.4791, 0.2516, 0.773]], "relaxed_in": "r²SCAN+rVV10", "starting_structure": "a calculated one from the Open Quantum Materials Database"}, "values": {"gap_slope_with_pressure_meV_per_GPa": null, "gap_slope_with_log_volume_eV": null, "least_direct_gap_slope_with_log_volume_eV": 0.05, "log_moment_slope_with_log_volume": 0.0, "hydrostatic_bulk_modulus_GPa": 28.5}, "ground_state": {"method": "r²SCAN+rVV10", "program": "dft", "energy_above_hull_meV_per_atom": 0, "band_gap_eV": 2.98, "magnetic_order": "antiferromagnetic", "kind_of_order_is_decided_in_this_method": false}, "notes_on_the_results": {"notes": ["With 2% less and more volume (steps of 0.02 in ln V), and the shape and atoms relaxed, in the same magnetic order, the pressure changes by +0.60 and −0.54 GPa, which is a bulk modulus of 28.5 GPa. Each 1% of volume changes a by 0.23%, b by 0.28% and c by 0.42%, and the angles too.", "The r²SCAN+rVV10 gap changes by −9 meV when squeezed and by −6 meV when stretched. Those make no single slope, as the bottom of the conduction bands moves to another k-point when squeezed. The squeezed side alone gives a dE/d ln V of 0.44 eV and the stretched side −0.31, and neither counts as a result.", "The least direct gap changes by −4 meV when squeezed and by −2 meV when stretched, so its dE/d ln V is 0.05 eV and its dE/dP is −1.7 meV per GPa. The two sides differ, so that slope is rough.", "The integral of the spin density's size, which is 1.03 μB per atom, changes by −0.01% when squeezed and by +0.01% when stretched, so d ln m/d ln V is 0.00.", "A slope of under 1 eV in the volume is within the method's error, so even its sign is unsure.", "The remaining notes are on the crystal's structure and ground state.", "The magnetic order is undecided, since the lowest states are too close to rank with confidence."]}, "run_times": {"this_property": ["r²SCAN+rVV10 relaxation in a fixed cell, 7 runs (14 atoms, 120 k-points, spin-polarised): from 65 s (3 steps) to 2.4 min (4 steps) on 16 vCPUs (Intel Xeon), summing to 13 min.", "r²SCAN+rVV10 single point with band energies, 3 runs (14 atoms, 120 k-points, bands at 68 k-points, spin-polarised): 54 to 58 s each on 16 vCPUs (Intel Xeon), summing to 2.8 min.", "Together these used 4.2 vCPU-hours."]}}